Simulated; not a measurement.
{"formula": "(H3O)In(HPO3)2", "space_group": "P6_3mc", "property": "relaxed structure and formation energy", "method": {"name": "r²SCAN+rVV10", "program": "dft", "known_error": "On layered crystals in our tests, it missed measured formation enthalpies by 0.08 eV per atom and volumes by 1.9% on average. Its competing phases and elements may have used any of our builds. Put on one zero, their energies agreed within 0.13 meV per atom in nine of ten, but about one magnetic run in fifty ended in another state."}, "notes": ["The hull is built from a list of measured and predicted phases of these elements, in the same method. Most of those were relaxed by a learned potential and then loosely by DFT, which in a few left the potential's cell as it was.", "The formation energy leaves out zero-point energy, which matters with so much hydrogen.", "A label such as H1 counts that element's sites, in the structure's order.", "The formation energy is relative to fcc In, H₂ molecules, black P (measured enthalpies usually start from red P or else from white P, which lies higher) and O₂ molecules.", "Our list of phases has no other structure of this formula, so none was compared.", "The gap in r²SCAN+rVV10 is typically 20 to 30% too narrow, by our tests."], "caution": "Some of these results are doubtful; see the notes after them.", "structure": {"cell": {"a": 5.52, "c": 12.239}, "sites": [["In", "2b", "1/3", "2/3", 0], ["H", "2a", 0, 0, 0.0477], ["H", "2b", "1/3", "2/3", 0.7421], ["H", "6c", 0.2346, 0.7654, 0.3335], ["P", "2a", 0, 0, 0.4336], ["P", "2b", "1/3", "2/3", 0.6285], ["O", "2b", "1/3", "2/3", 0.3091], ["O", "6c", 0.1515, 0.8485, 0.8916], ["O", "6c", 0.4858, 0.5142, 0.5941]], "relaxed_in": "r²SCAN+rVV10", "before_relaxation": {"source": "a measured one from the Crystallography Open Database", "space_group": "P6_3mc", "cell": {"a": 5.469, "c": 13.099}, "sites": [["In", "2b", "1/3", "2/3", 0], ["H", "2a", 0, 0, 0.0457], ["H", "2b", "1/3", "2/3", 0.733], ["H", "6c", 0.255, 0.745, 0.3478], ["P", "2a", 0, 0, 0.4391], ["P", "2b", "1/3", "2/3", 0.626], ["O", "2b", "1/3", "2/3", 0.2949], ["O", "6c", 0.1528, 0.8472, 0.9018], ["O", "6c", 0.4872, 0.5128, 0.5969]]}}, "values": {"formation_energy_eV_per_atom": -1.53, "energy_above_hull_meV_per_atom": 55, "cohesive_energy_eV_per_atom": 4.29, "band_gap_eV": 4.74, "gap_is_direct": true, "least_direct_gap_eV": 4.74, "density_g_per_cm3": 3.02, "volume_Å3_per_atom": 10.77, "magnetic_order": "none", "dimensions_of_bonding": 2, "is_polar": true, "nearest_neighbours_Å": {"H–O": 0.99, "H–P": 1.39, "P–O": 1.52, "In–O": 2.08}, "neighbours": {"In": "6 O (3 at 2.08 and 3 at 2.19 Å) [InO₆ octahedron]", "H1 and H2": "1 P at 1.39 to 1.40 Å", "H3": "1 O at 0.99 Å, facing 2 O at 2.09 Å (O–H···O 143°)", "P1 and P2": "1 H at 1.39 to 1.40 Å and 3 O at 1.52 to 1.54 Å", "O1": "3 H at 0.99 Å", "O2 and O3": "1 P at 1.52 to 1.54 Å and 1 In at 2.08 to 2.19 Å (P–O–In 123 to 162°)"}, "lowest_mixture_of_other_formulas": [{"formula": "InPO4·H2O", "space_group": "P-1", "share_of_atoms": 0.6, "formation_energy_eV_per_atom": -1.905, "structure_is_from": "the Materials Project"}, {"formula": "(H3PO4)2·H2O", "space_group": "P2_1/c", "share_of_atoms": 0.281, "formation_energy_eV_per_atom": -1.559, "structure_is_from": "the Materials Project"}, {"formula": "PH3", "space_group": "Pnma", "share_of_atoms": 0.108, "formation_energy_eV_per_atom": -0.027, "structure_is_from": "our own calculations"}, {"formula": "P15H", "space_group": "P-1", "share_of_atoms": 0.011, "formation_energy_eV_per_atom": -0.005, "structure_is_by_analogy": true}], "energy_above_that_mixture_meV_per_atom": 55}, "measured": ["Measured at an unlisted temperature: a = 5.469 Å and c = 13.099 Å (Li et al., Journal of Solid State Chemistry, 2012; COD 1562779). The relaxed volume is 4.8% smaller. In the measured cell, the relaxed fractional coordinates put every atom within 0.24 Å of its measured place.", "Measured: volume 11.31 Å³/atom (293 K, diffraction)."], "notes_on_the_results": {"notes": ["DFT reaches this structure both by itself and after a learned potential has taken the relaxation's first steps. Its relaxation looked for no distortion of lower symmetry, except any that an order of spins or orbitals brings. A separate calculation of its harmonic phonons, in the same method, gave an imaginary mode. That may mean that the crystal would distort at 0 K. These values are for the structure as given.", "Its cell's c ends 7% shorter than in the measured structure from which it began. The calculation leaves out thermal and zero-point expansion.", "Through its 6 O, In shares corners with 6 P. Through its 3 O, each P shares corners with 3 In.", "The strongest bonds, judged by their lengths, form layers and separate H₃O groups, and the shortest contact between those is H–O at 2.09 Å. Between atoms other than H it is O–O at 2.94 Å.", "No moments survive from a start with parallel spins.", "The band gap is direct, at Γ."]}, "run_times": {"relaxation_and_ground_state": ["r²SCAN+rVV10 single point (30 atoms, 32 k-points, spin-polarised): 17 s on 4 vCPUs (AMD EPYC).", "r²SCAN+rVV10 single point (30 atoms, 50 k-points, spin-polarised): 9 s on 16 vCPUs (AMD EPYC).", "r²SCAN+rVV10 relaxation, 4 runs (30 atoms): from 8 s (32 k-points, 2 steps) to 18 s (32 k-points, 9 steps) on 16 vCPUs (AMD EPYC), summing to 47 s.", "r²SCAN+rVV10 single point with band energies (30 atoms, 32 k-points, bands at 36 k-points): 11 s on 16 vCPUs (AMD EPYC).", "r²SCAN+rVV10 single point with band energies (30 atoms, 32 k-points, bands at 3 k-points): 14 s on 4 vCPUs (AMD EPYC).", "Together these used 20 vCPU-minutes."]}}